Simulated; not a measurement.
{"property": "capture of carriers at a defect's level", "host": "α-Al₂O₃", "formula": "Al2O3", "space_group": "R-3c", "defect": "C on a site of Al next to Hf on a site of Al", "symbol": "C_Al–Hf_Al", "level": "(-2/-3)", "method": "Every value is calculated by DFT, and not measured, in our plane-wave PAW DFT code. Each is under its method's name: the screened hybrid HSE06; DD-r²SCAN, which is r²SCAN with a share of 1/ε∞ = 0.322 of unscreened exact exchange; the middle-range hybrid HISS; or plain r²SCAN, whose gap is too narrow. The cell has 190 sites, on r²SCAN's lattice, with one mean-value k-point and smooth cutoffs centred on 510 eV (HSE06 and HISS) and 540 eV (DD-r²SCAN and r²SCAN). Each charge's start came from a search of many sites, shapes and spins in r²SCAN and HSE06, on an earlier build. HSE06 relaxed those starts. To find two states that a downhill path joins, one charge's structure is then given the other charge and relaxed. Each method relaxed both states at those spins, and followed each along the line through the minima, with closed shells kept unpolarised. Lower electronic states were searched for at both minima's structures, and not at the other points. The points take a looser SCF tolerance than the default, which moved a test's energy by under 0.2 meV. Where the carrier leaves its orbital on the defect, the difference of the two curves is extended as a straight line. Levels have Kumagai and Oba's correction (Phys. Rev. B 89, 195205), and count from that method's own band edges. The ions beyond the cell are added, as a second vibration that a point charge displaces, to the relaxation energies, Huang–Rhys factors, light, barriers and cross-sections. Cross-sections follow Alkauskas, Yan and Van de Walle (Phys. Rev. B 90, 075202), on each method's anharmonic curves. All take HSE06's electron–phonon coupling with the bands within 26 meV of the edge, uncorrected for the cell's charge, and a point charge's Sommerfeld factor at HSE06's harmonic mean mass. That analysis is by our own code. There is no spin–orbit coupling, dispersion term, vibrational entropy or narrowing of the gap by vibrations.", "lab_check": {"result": "This kind missed most of the marks that were set before it was compared with measurements. Only its levels passed. The figures are HSE06's, mostly for Si, Ge and GaN, and no gate oxide or silicon nitride was checked.", "levels": "Passed in HSE06 and DD-r²SCAN, and missed in the other two. 55 of 57 were found, and missed by 0.13 eV on average (10% of the gap), and by up to 0.67. DD-r²SCAN's missed by 0.13, HISS's by 0.18 and r²SCAN's by 0.28. Differences within a host missed by 0.14 eV, which is 90% of their mean size, though those over 0.2 eV had the right sign in 93% of pairs. The only three in oxides (Ga₂O₃ and ZnO) were all about 0.4 eV too shallow (34 to 71% of their depth). HSE06's gaps of GaN and AlN are 8% too narrow, and the other hybrids' 5 to 16% too wide. Oxides' gaps may be further off.", "relaxation_energies": "Missed. 20 were too large by 0.17 eV on average (53% of the measured mean), as an offset and not a factor, and the other hybrids' were larger still. In GaN about 0.07 eV of that comes from how the measured ones are defined. Changes within a host were good to 28%, and those over 0.1 eV had the right sign in 96% of pairs. Ten phonon energies were 37% too low, largely as they leave out the ions beyond the cell.", "light": "Missed. All 16 energies were too low, by 0.45 eV on average (17%; DD-r²SCAN's missed by 12% and HISS's by 11%) and by up to 1.3 in ZnO, though changes over 0.2 eV within a host all had the right sign. Ten widths in GaN were within 11% on average, but their order was unreliable.", "cross_sections": "Missed badly. 30 of 44 got a value. The 16 that release under three times their relaxation energy were off by a median factor of 10, and by up to 10⁵. The other 14 were off by a median factor of about 6,000, and by up to 10¹⁰ or more, nearly all too low, as were all 7 at attractive centres.", "barriers": "Missed. The cross-sections' own had a value for only 11, which missed by 0.02 eV on average, or as much as their size. Of the 16 classical barriers on the curves, 8 were under 0.1 eV, and the rest were 0.12 to 2.3 eV. So a high barrier or a small cross-section here doesn't show that the real capture is slow."}, "known_error": "A random sample, of 69 levels of 25 defects, was repeated in HSE06 in a cell about twice as large, at one k-point. In gaps over 2 eV the levels moved by 0.3% of the gap on average, the relaxation energies by 1.5% of their mean and the barriers by 5% of theirs. In narrower gaps those were 1.3%, 7% and 27%, the last mostly in a few cases. Cross-sections typically moved under twofold, but at worst by over 10⁵ (in Ge). By the later, fuller set of those repeats, about one in nine distances between the minima, and one in seven Huang–Rhys factors, moved by 10% or more. Searching 26 crossings in all coordinates changed their barriers by about 20% of their mean, and lowered 5 by over 0.1 eV. In a small cell, VASP's HSE06 repeated 172 sums of the two relaxation energies to 0.3% of their mean in the wider gaps, and to 0.5% in the narrower. In one more it ended in another electronic state, and was 55% higher. A barrier that rests on an extended curve is rough. Searching 61 defects again, with three times the random moves, found a lower state at 7 of their 183 stable charges (4%).", "definitions": "Q is the mass-weighted distance along the straight line from the higher charge's minimum (x = 0) to the lower's (x = 1). A charge's relaxation energy is its energy at the other's structure above its own minimum. Its phonon energy is from the cell's curvature along Q about that minimum, and its Huang–Rhys factor counts the phonons in its relaxation. A barrier on the curves is the least classical energy at which the two states meet, with the carrier at its band's edge. Tunnelling or a crossing off the line can make a real activation energy far lower, and a repulsive centre's field adds to it. Marcus's is (released − λ)²/4λ, for the mean relaxation energy λ, where the two are within twofold. A capture is inverted if it releases more than the final charge's relaxation energy. Light's energies are vertical ones, between the level and that band's edge. They're given where they lie in the gap and both charges keep the carrier on the defect, and don't show that it glows. A width is at half height, for a Gaussian. It takes one vibration along the line for all those in the cell, and so is narrower than they would give wherever soft and stiff ones both take part. A cross-section is for direct capture by many phonons alone, into one final structure, and is the coefficient over √(3kT/m), with the density-of-states mass. It leaves out capture through excited or hydrogen-like states, other vibrations, Auger capture and light, so a real one can be far larger. The carrier is taken to be in its band, though many oxides trap holes by themselves. A host's atom between the sites, with an empty site beside it, has sometimes just swung aside by about 1 Å, with its bonds whole. A small v is a vacancy.", "notes_with_values_in_HSE06_unless_they_name_another_method": ["Some of these results are doubtful; see the notes after them."], "band_gap_eV": {"HSE06": 8.11, "DD-r²SCAN": 10.15, "HISS": 9.45, "r²SCAN": 7.15}, "level_above_valence_band_eV": {"HSE06": 4.73, "DD-r²SCAN": 5.69, "HISS": 5.31, "r²SCAN": 3.9}, "distance_between_the_minima_u½Å": {"HSE06": 3.25, "DD-r²SCAN": 3.33, "HISS": 3.38, "r²SCAN": 3.15}, "longest_move_of_an_atom_Å": {"HSE06": 0.21, "DD-r²SCAN": 0.22, "HISS": 0.22, "r²SCAN": 0.21}, "part_of_each_relaxation_energy_from_ions_beyond_the_cell_eV": 0.39, "states": [{"charge": -2, "net_spin_μB": 0, "structure_in_HSE06": "One Hf lies 0.40 Å from a 6-fold site of Al, with 7 O at 1.90 to 2.74 Å and 1 C at 2.45 Å. A 6-fold site of Al is empty, 3.64 Å from the C and 2.44 Å from the Hf. Those two atoms are 2.45 Å apart. Of the host's other atoms, these have drawn apart: O–Al from 1.97 to 2.72 Å and O–Al from 1.86 to 2.44 Å.", "relaxation_energy_eV": {"HSE06": 1.51, "DD-r²SCAN": 1.63, "HISS": 1.64, "r²SCAN": 1.39}, "phonon_energy_meV": {"HSE06": 30, "DD-r²SCAN": 31, "HISS": 30, "r²SCAN": 30}, "Huang_Rhys_factor": {"HSE06": 41.0, "DD-r²SCAN": 44.0, "HISS": 45.0, "r²SCAN": 37.0}}, {"charge": -3, "net_spin_μB": 1, "structure_in_HSE06": "One O lies between the sites, with 1 C at 1.39 Å, 1 Al at 1.73 Å and 1 Hf at 2.06 Å. One C lies 0.40 Å from a 4-fold site of O, with 1 O at 1.39 Å, 2 Al at 1.89 to 2.01 Å and 1 Hf at 2.16 Å. One Hf lies on a 6-fold site of Al, with 6 O at 1.95 to 2.28 Å and 1 C at 2.16 Å. A 6-fold site of Al is empty, 2.66 Å from the O, 3.58 Å from the C and 2.54 Å from the Hf.", "relaxation_energy_eV": {"HSE06": 1.74, "DD-r²SCAN": 1.86, "HISS": 1.88, "r²SCAN": 1.65}, "phonon_energy_meV": {"HSE06": 35, "DD-r²SCAN": 36, "HISS": 35, "r²SCAN": 34}, "Huang_Rhys_factor": {"HSE06": 42.0, "DD-r²SCAN": 45.0, "HISS": 46.0, "r²SCAN": 40.0}}], "electron_capture": {"reaction": "C_Al–Hf_Al(-2) + e⁻ → C_Al–Hf_Al(-3)", "centre": "repulsive", "energy_released_eV": {"HSE06": 3.38, "DD-r²SCAN": 4.46, "HISS": 4.13, "r²SCAN": 3.25}, "Marcus's_barrier_eV": {"HSE06": 0.47, "DD-r²SCAN": 1.05, "HISS": 0.8, "r²SCAN": 0.49}, "emitted_light_eV": {"HSE06": 1.64, "DD-r²SCAN": 2.6, "HISS": 2.25, "r²SCAN": 1.61}, "its_width_at_0_K_eV": {"HSE06": 0.69, "DD-r²SCAN": 0.71, "HISS": 0.71, "r²SCAN": 0.68}, "absorbed_light_that_frees_the_carrier_eV": {"HSE06": 4.89, "DD-r²SCAN": 6.1, "HISS": 5.78, "r²SCAN": 4.65}, "direct_multiphonon_cross_section_at_300_K_cm²": {"HSE06": 5.9e-24, "DD-r²SCAN": "under 1e-24", "HISS": "under 1e-24", "r²SCAN": 6.6e-24}, "in_HSE06": {"coupling_eV_per_u½Å": 0.0038, "coupling_taken_at": "C_Al–Hf_Al(-3)", "Sommerfeld_factor_at_300_K": 0.00023, "coefficient_at_300_K_cm³_per_s": 1.1e-16, "cross_section_cm²": {"150 K": "under 1e-24", "450 K": 9.3e-23}, "its_activation_energy_near_300_K_eV": 0.17}}, "hole_capture": {"reaction": "C_Al–Hf_Al(-3) + h⁺ → C_Al–Hf_Al(-2)", "centre": "attractive", "energy_released_eV": {"HSE06": 4.73, "DD-r²SCAN": 5.69, "HISS": 5.31, "r²SCAN": 3.9}, "barrier_on_the_curves_eV": {"HSE06": "over 2.5", "DD-r²SCAN": "over 2.5", "HISS": "over 2.5"}, "Marcus's_barrier_eV": {"HSE06": 1.48, "DD-r²SCAN": 2.22, "HISS": 1.78, "r²SCAN": 0.93}, "emitted_light_eV": {"HSE06": 3.22, "DD-r²SCAN": 4.05, "HISS": 3.67, "r²SCAN": 2.5}, "its_width_at_0_K_eV": {"HSE06": 0.63, "DD-r²SCAN": 0.65, "HISS": 0.65, "r²SCAN": 0.61}, "absorbed_light_that_frees_the_carrier_eV": {"HSE06": 6.47, "DD-r²SCAN": 7.55, "HISS": 7.19, "r²SCAN": 5.54}, "doubts_on_the_cross_section": "In HSE06 the capture releases over three times its relaxation energy, where one vibration gives far too little, and other routes usually take over. An attractive centre often captures much faster through its hydrogen-like states.", "direct_multiphonon_cross_section_at_300_K_cm²": {"HSE06": "under 1e-24", "DD-r²SCAN": "under 1e-24", "HISS": "under 1e-24", "r²SCAN": "under 1e-24"}, "in_HSE06": {"coupling_eV_per_u½Å": 0.0017, "coupling_taken_at": "C_Al–Hf_Al(-2)", "Sommerfeld_factor_at_300_K": 46.0}}, "agreement_between_methods": {"the_level_lies": {"in the gap's upper half": "HSE06, DD-r²SCAN, HISS and r²SCAN"}, "the_lower_barrier_on_the_curves_is": {"the electron's": "HSE06, DD-r²SCAN, HISS and r²SCAN"}, "the_electron's_capture_is": {"inverted": "HSE06, DD-r²SCAN, HISS and r²SCAN"}, "the_hole's_capture_is": {"inverted": "HSE06, DD-r²SCAN, HISS and r²SCAN"}, "range_of_λ_among_the_hybrids_as_percent_of_its_mean": 8}, "atoms_in_HSE06": {"orbital_that_takes_the_carrier": "By Löwdin's projections at x = 0.5 and one k-point, which can make like atoms differ, it has 52% on C1 (mostly p), 15% on Hf1 (mostly d) and 12% on O1 (mostly p), and 0% on the half of the atoms that is furthest from the defect.", "bonds_and_near_distances_that_change_most_Å_from_-2_to_-3": ["O6–Hf1 2.744 → 3.059", "C1–Hf1 2.450 → 2.164", "O1–Hf1 2.188 → 2.063", "O4–Hf1 1.969 → 2.066", "O1–C1 1.303 → 1.389", "O9–Al3 1.972 → 1.912"], "columns": "atom | place at x = 0, in Å from the defect's middle | move to x = 1, in Å | moments at x = 0 and 1, in μB | Bader charges likewise", "nearest_atoms": ["C1 | 1.06 1.29 0.91 | -0.04 -0.03 -0.07 | 0.00 0.47 | -0.33 -0.87", "Hf1 | -0.60 0.54 -0.73 | 0.13 0.12 0.11 | 0.00 0.14 | 2.71 2.62", "O1 | 1.33 0.20 0.24 | 0.01 -0.12 -0.06 | 0.00 0.13 | -1.38 -1.35", "O2 | 0.43 -0.65 -1.79 | -0.09 0.06 -0.08 | 0.00 0.02 | -1.52 -1.56", "Al1 | 2.02 2.50 -0.22 | -0.01 -0.03 0.01 | 0.00 0.03 | 2.55 2.54", "O3 | -1.25 -0.29 0.89 | -0.04 0.00 -0.02 | 0.00 0.00 | -1.53 -1.55", "O4 | -2.31 1.04 -1.58 | 0.04 0.00 0.02 | 0.00 0.00 | -1.61 -1.65", "O5 | -1.48 -3.30 0.71 | -0.01 -0.01 -0.01 | 0.00 0.00 | -1.70 -1.70", "Al2 | -0.50 0.92 2.13 | -0.01 -0.01 -0.04 | 0.00 0.03 | 2.56 2.55", "O6 | -1.93 -1.69 -1.59 | -0.05 -0.09 -0.05 | 0.00 0.00 | -1.69 -1.71", "O7 | 1.36 -2.15 0.76 | 0.00 -0.03 0.02 | 0.00 0.01 | -1.70 -1.70", "O8 | 0.30 -3.20 -1.66 | 0.00 0.00 0.00 | 0.00 0.00 | -1.71 -1.71", "O9 | 0.49 2.29 -1.51 | 0.02 0.07 -0.07 | 0.00 0.03 | -1.64 -1.66", "O10 | -1.26 2.26 0.67 | -0.09 0.05 0.03 | 0.00 0.01 | -1.64 -1.67", "Al3 | 1.93 2.28 -2.86 | -0.01 0.01 -0.01 | 0.00 0.00 | 2.58 2.59"]}, "curves_in_HSE06": {"columns": "x | Q in u½Å | the cell's energy in eV above its own minimum, of C_Al–Hf_Al(-2) | of C_Al–Hf_Al(-3). Brackets mark a point that the curve leaves out, as one charge's electrons are changing their state there or before it, and a dash one that wasn't obtained.", "points": ["-1.45 | -4.72 | 2.610 | (7.075)", "-1.08 | -3.51 | 1.409 | 5.388", "-0.72 | -2.33 | 0.608 | 3.757", "-0.35 | -1.15 | 0.145 | 2.394", "0.00 | 0.00 | 0.000 | 1.347", "0.25 | 0.81 | 0.071 | 0.777", "0.50 | 1.63 | 0.280 | 0.356", "0.75 | 2.44 | 0.627 | 0.092", "1.00 | 3.25 | 1.115 | 0.000", "1.31 | 4.26 | 1.933 | 0.155", "1.61 | 5.22 | 2.954 | 0.618", "1.90 | 6.17 | 4.225 | 1.419", "2.19 | 7.12 | 5.805 | 2.623"]}, "host_crystal": {"primitive_cell_Å": ["-4.7596 0.0000 0.0000", "2.3798 -4.1219 0.0000", "-2.3798 1.3740 4.3321"], "supercell_matrix": [[-2, -3, -1], [0, 2, -1], [3, 0, -1]], "nearest_image_Å": 12.7, "means_over_directions_in_r²SCAN": {"optical_permittivity": 3.1, "static_permittivity": 10.1, "mean_longitudinal_optical_phonon_meV": 108}, "masses_of_one_band_and_valley_in_HSE06": {"electron": {"density_of_states": 0.38, "harmonic_mean": 0.38}, "hole": {"density_of_states": 2.1, "harmonic_mean": 0.9}}}, "notes_on_the_results": {"notes_with_values_in_HSE06_unless_they_name_another_method": ["This C_Al–Hf_Al(-2) lies 1.42 eV above the lowest that was found at that charge, and so is metastable. The level between the two charges' lowest states is at 6.15 eV from the valence band's edge.", "The search for starts, in HSE06 or r²SCAN, met a state well under its own lowest C_Al–Hf_Al(-2), at this charge or another, in which the host had rearranged further or another defect had formed. That state wasn't taken as a start.", "At its own structure C_Al–Hf_Al(-2) has a lower electronic state than the one whose values are given: by 0.04 eV in HSE06 (net spin 0 μB), 0.12 eV in DD-r²SCAN (net spin 0 μB), 0.05 eV in HISS (net spin 0 μB) and 0.10 eV in r²SCAN (net spin 0 μB).", "At the other charge's structure C_Al–Hf_Al(-2) has a lower electronic state than the one whose values are given: by 0.27 eV in HSE06 (net spin 2 μB), 0.35 eV in DD-r²SCAN (net spin 0 μB), 0.35 eV in HISS (net spin 2 μB) and 0.32 eV in r²SCAN (net spin 2 μB).", "The search for starts, in HSE06 or r²SCAN, met a state well under its own lowest C_Al–Hf_Al(-3), at this charge or another, in which the host had rearranged further or another defect had formed. That state wasn't taken as a start."]}, "run_times": ["HSE06 relaxation and search for lower electronic states in our DFT code, 4 runs (190 atoms): 26 to 139 s each on one H100.", "HSE06 in our DFT code: both charges' relaxations, the points of both curves, and the searches for lower electronic states (190 atoms): 329 s on one H100.", "HSE06 relaxation of the perfect supercell, and band edges in the primitive cell, in our DFT code (190 atoms): 22 s on one H200.", "HSE06 electron–phonon couplings with the band edges in our DFT code (190 atoms): 116 s on one H100.", "DD-r²SCAN in our DFT code: both charges' relaxations, the points of both curves, and the searches for lower electronic states (190 atoms): 381 s on one H100.", "DD-r²SCAN relaxation of the perfect supercell, and band edges in the primitive cell, in our DFT code (190 atoms): 14 s on one H200.", "HISS in our DFT code: both charges' relaxations, the points of both curves, and the searches for lower electronic states (190 atoms): 512 s on one H100.", "HISS relaxation of the perfect supercell, and band edges in the primitive cell, in our DFT code (190 atoms): 28 s on one H200.", "r²SCAN in our DFT code: both charges' relaxations, the points of both curves, and the searches for lower electronic states (190 atoms): 2,018 s on 32 vCPUs (AMD EPYC 9755).", "r²SCAN relaxation of the perfect supercell, and band edges in the primitive cell, in our DFT code (190 atoms): 12 s on 32 vCPUs (AMD EPYC)."]}